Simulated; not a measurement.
{"material": "amorphous SiO₂/largely crystalline HfO₂ with an oxide layer of 75% W and 25% Sr", "family": "dipole layers between amorphous silica and largely crystalline hafnia", "design": {"dopant": "W", "codopant": "Sr", "share": 25}, "added_cations_1e14_per_cm2": {"Sr": 1.81, "W": 5.44}, "method": "Learned potentials made this structure. NEP89 quenched the two films, and PET-MAD relaxed them, and then, with every mass set to 25 u, melted the middle of the stack at 5000 K, held it at 3200 K for 4.5 ps, cooled it to 1400 K in 9 ps and then to 100 K, and relaxed it. r²SCAN in our DFT code at 500 eV (PAW, Γ point, dipole correction) then relaxed it for up to 12 steps, towards 0.12 eV/Å. Atoms tagged 0 stayed where the potentials put them, and those tagged 2 moved as one body. The undoped stacks' and crystalline oxides' values were calculated beforehand in our DFT code, with the same PAW files. A threshold shift is the vacuum step of a blank, which is the same stack with a layer of HfO₂, less this stack's.", "check_against_measurements": {"summary": "This method missed its check against measured shifts twice. At first, against the stack with no layer, only three of La, Al, Y, Mg and Sc had the right sign, where four were asked. The blank was brought in after that, and Ti, Ta, Sr and three lanthanides were tried, the last with Y standing in for them in the melt. Differences between layers were then 0.32 V off (root mean square), where 0.25 was allowed and predicting no change gives 0.44. Against the blank, ten of the 11 shifts were too negative, and two of the three measured as positive weren't reproduced. The most negative shift was about twice the largest reported for it, and for the four new elements with negative measured shifts, differences were no better than predicting none. So the check supports a large change's direction, and not its size. Most measured doses are unknown, and two values are inferred from abstracts. The other elements, and the gap, thickness and energy, are unchecked.", "properties": {"threshold shift": {"bar": "missed, with differences between layers 0.32 V off, where 0.25 was allowed and predicting no change gives 0.44, and two of three measured positive shifts not reproduced", "least_change_taken_as_resolved": "0.75 V"}}}, "limits": "There is no silicon channel, gate metal or fixed charge, and the layer was put at the interface by hand. The potentials have no explicit long-range electrostatics. PET-MAD's energies favour large dipoles more than r²SCAN's do, so it probably exaggerates differences between layers. The slab's free faces can set its gap. The melt's height is fixed by an assumed volume for each oxide, which the added thickness mostly repeats.", "zero_of_the_shifts": "The blank only adds HfO₂ to HfO₂, which should shift nothing, yet its vacuum step lies 0.26 ± 0.05 V from that of the stack with no layer, for an unknown cause. So the zero of these shifts is unsure by about that much, and those from the blank were mostly more negative than the measured ones.", "cells": 128, "threshold_shift_V": {"mean": -0.501, "standard_error": 0.077}, "added_thickness_angstrom": {"mean": 3.913, "standard_error": 0.026}, "slab_gap_r2SCAN_plus_HSE06_opening_eV": {"mean": 3.793, "standard_error": 0.052}, "energy_per_cation_from_crystalline_oxide_eV": {"mean": -0.457, "standard_error": 0.031}, "single_cells_shifts_V": [0.29, -1.4, 0.22, -0.5, -0.26, -0.87, -0.75, -0.31, -1.79, -0.25, -0.86, -0.37, 0.34, -1.02, 1.3, 0.04, -0.08, -0.68, 2.1, -0.07, -1.55, -1.33, -0.67, 0.11, -0.99, 0.1, -0.97, -2.0, -0.38, -0.59, 0.53, -1.07, -0.37, -0.56, 0.8, -0.98, 0.72, -0.31, -0.48, -0.33, -0.24, -1.01, 0.62, -1.3, -1.17, 1.56, 0.06, 0.78, 0.39, -1.38, 0.06, -0.42, -1.79, -0.95, 0.21, -0.13, 0.74, -1.16, 0.22, -1.0, -0.53, -0.54, -1.22, -0.7, -0.12, -1.15, -0.79, -0.27, -2.38, -0.44, -2.86, 1.35, -0.23, -0.49, -1.1, 0.54, -0.59, -1.89, -0.79, -1.03, -1.88, 0.01, 0.37, -1.23, -1.97, 0.19, 0.32, 1.23, -2.31, -1.03, -0.82, -0.26, 0.53, -0.78, -1.13, 1.09, -1.62, -0.41, -1.4, -0.63, -0.42, -0.82, -0.71, -0.32, -0.42, -0.77, -2.99, 0.09, 0.26, -0.83, 0.09, -1.01, -1.87, -0.64, 0.37, -0.51, -0.58, -1.01, -1.76, -0.69, 0.96, 0.49, -0.02, -0.85, -0.01, -0.43, -0.47, -1.08], "report": "Means over 128 cells, each ± its standard error. Learned potentials melted, quenched and relaxed them, and r²SCAN relaxed their middles further.\nThreshold shift from the blank: −0.50 ± 0.08 V. Single cells scatter by 0.87 V, with quartiles of −1.01, −0.51 and +0.06 V.\nThat is a dipole of −0.18 ± 0.03 D for each added cation, counted positive where the hafnia's side is positive.\nFrom the stack with no layer, the shift would be −0.24 ± 0.08 V. The check against measurements didn't settle which zero is better.\nFormal ionic charges on the same atoms, with no electronic screening, would give +1.09 ± 0.36 V from the blank.\nIn 4 of the cells, HSE06 at fixed atoms moves the shift by −0.04 ± 0.02 V. That isn't included.\nMeasured with Sr alone, in other stacks: the most negative of five caps of unknown dose (Kirsch et al., Applied Physics Letters, 2008), whose shifts were 0.25 to 0.6 V in size (Sivasubramani et al., VLSI Symposium 2007).\nNo measured shift was compared for W.\nSr: effective coordination number 5.5, with Sr–O bonds of 2.54 Å. Of its oxygens, 25% also bind Si and 35% Hf. Its depths have a standard deviation of 1.7 Å.\nW: effective coordination number 4.4, with W–O bonds of 1.83 Å. Of its oxygens, 12% also bind Si and 52% Hf. Its depths have a standard deviation of 1.7 Å.\nAgainst the stack with no layer, Si–O–Si bridges change by +1.8 ± 0.2 a cell, and oxygens on just one Si by −3.5 ± 0.3. Against the blank, whose HfO₂ itself opens about two bridges, they change by +3.9 ± 0.2 and −7.6 ± 0.3.\nThickness added to the stack with no layer: +3.91 ± 0.03 Å. The melt was held 3.74 Å taller, by an assumed 51.6 Å³ for each added cation with its oxygen, so this thickness mostly repeats an input.\nGap of the whole slab: 3.79 ± 0.05 eV, against 5.09 in the blank. It is r²SCAN's mean of 2.72 eV, plus the 1.07 eV that HSE06 adds in 4 of the cells.\nIn r²SCAN the highest filled state lies 95% on O, with 32% in the two unmelted outer layers. In r²SCAN the lowest empty state lies 57% on W, 39% on O, with 1% in the two unmelted outer layers. A state's shares are as our DFT code divides it among the atoms, and another division would give other shares.\nEnergy to take in a cation from SrO (space group 225, relaxed in r²SCAN in VASP) and WO₃ (space group 14, relaxed in r²SCAN in VASP): −0.46 ± 0.03 eV. It includes what the fast quench leaves in the glass.\nr²SCAN's root mean square force on the melted atoms was 0.21 eV/Å before it relaxed them. The largest force left in a cell has a median of 0.10 eV/Å, and is at most 2.04.", "run_times": ["melt and quench of 2 cells with the learned potential PET-MAD, 64 runs (172 atoms): 2,326 to 5,954 s each on 4 vCPUs (AMD EPYC, Intel Xeon).", "r²SCAN relaxation in our DFT code, 128 runs (172 atoms): 147 to 1,812 s each on 16 vCPUs (AMD EPYC, Intel Xeon).", "HSE06 single point in our DFT code, 4 runs (172 atoms): 486 to 867 s each on 16 vCPUs (AMD EPYC, Intel Xeon)."]}